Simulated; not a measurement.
{"formula": "CaMg5In2", "space_group": "Immm", "property": "plasma frequency and Fermi velocity", "method": {"name": "r²SCAN", "program": "The DFT code and BoltzTraP2 26.3.1", "known_error": "In our tests on 28 metals, its plasma frequencies missed the measured ones by 13% in the median and were mostly too high, most of all in the magnets Fe and FeSn, at 1.7 and 2.6 times the measured."}, "notes": ["BoltzTraP2 interpolated the bands from 9371 irreducible k-points. The sums over the Fermi surface are at 300 K, without spin–orbit coupling. The plasma frequency is Drude's, unscreened. All electrons are taken to have one mean free path λ, which isn't calculated. Correlations that make electrons heavier are left out."], "caution": "The crystal's structure or ground state is in some doubt; see the notes after the results.", "structure": {"cell": {"a": 3.641, "b": 9.21, "c": 11.704}, "sites": [["Ca", "2a", 0, 0, 0], ["Mg", "2d", 0.5, 0, 0.5], ["Mg", "8l", 0, 0.2079, 0.3629], ["In", "4j", 0.5, 0, 0.236]], "relaxed_in": "r²SCAN", "starting_structure": "a calculated one from the Alexandria database"}, "values": {"plasma_frequency_eV": 4.73, "rms_fermi_velocity_1e5_m_per_s": 7.62, "resistivity_times_mean_free_path_1e-16_ohm_m2": 18.9, "lowest_plasma_frequency_eV": 3.43, "highest_plasma_frequency_eV": 6.27, "resistivity_times_mean_free_path_along_best_axis_1e-16_ohm_m2": 13.4, "resistivity_times_mean_free_path_along_worst_axis_1e-16_ohm_m2": 27.0}, "ground_state": {"method": "r²SCAN", "program": "dft", "energy_above_hull_meV_per_atom": 29, "magnetic_order": "none"}, "notes_on_the_results": {"notes": ["The plasma frequency is 6.27 eV along a, 3.99 along c and 3.43 along b, with a root mean square of 4.73. On their own k-mesh, these sums have 0.36 states per eV and atom at the Fermi level.", "The resistivity times λ is 13.4 × 10⁻¹⁶ Ω m² along a, 21.2 along c and 27.0 along b, with a harmonic mean of 18.9.", "The remaining notes are on the crystal's structure and ground state.", "The crystal's relaxation moved far from the starting structure."]}, "run_times": {"this_property": ["r²SCAN single point with band energies (8 atoms, 288 k-points, bands at 72 k-points): 18 s on 4 vCPUs (AMD EPYC).", "r²SCAN single point with band energies, 13 runs (8 atoms, 288 k-points): from 11 s (bands at 176 k-points) to 42 s (bands at 3,124 k-points) on 16 vCPUs (AMD EPYC), summing to 4.8 min.", "BoltzTraP2, band interpolation and Boltzmann transport, 4 runs (8 atoms, 5 bands): from 10 s (72 irreducible k-points) to 15 s (1,219 irreducible k-points) on 4 vCPUs (AMD EPYC), summing to 48 s.", "BoltzTraP2, band interpolation and Boltzmann transport, 2 runs (8 atoms, 5 bands): 1.9 min (3,376 irreducible k-points) and 5.8 min (9,371 irreducible k-points) on 32 vCPUs (AMD EPYC).", "Together these used 5.4 vCPU-hours."]}}